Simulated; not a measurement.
{"formula": "C6H10N18O4", "space_group": "P2_1/c", "property": "orbital make-up of the electronic states", "method": {"name": "r²SCAN+rVV10, with Löwdin's projections of the states", "program": "our DFT code", "known_error": "In our tests on 61 crystals, our DFT code and VASP agreed within 0.05 eV on a centre and 1 point on a share nine times in ten, but another choice of orbitals often changes a share by 10 to 60% of itself, and typically moves a centre by 0.1 eV, or by 0.3 for an early metal's d and 0.7 for a metal's p."}, "notes": ["Our DFT code projects the states on free atoms' orbitals, made orthogonal by Löwdin's method, and our own script averages over energy, so counts and shares are approximate.", "A shell's centre is the mean energy of the middle 80% of its filled states, over all its element's atoms, and its marks are the means around their 10% and 90% points. Its count includes its share of the bonds, so a formally empty shell has one too.", "Energies are from the valence-band top, and states are counted down to −12 eV. A shell may have gaps between its marks, so its centre is a mean and needn't be a level. Weight in a distant band can pull a mark far out, and the centre too.", "The shares of the highest filled and the lowest empty state are means over any states that are degenerate with them. Those within 0.3 eV can differ, since a flatter band nearby can outweigh that state.", "The rest of the states lies in shells that aren't named, such as most elements' outer s, or in no orbital, as between the atoms.", "The remaining notes are on the crystal's structure and ground state.", "In a crystal of molecules, the gap in r²SCAN+rVV10 was typically 35 to 45% narrower than by G₀W₀ in our tests."], "caution": "Some of these results are doubtful; see the notes after them.", "structure": {"cell": {"a": 9.217, "b": 5.453, "c": 14.808, "beta": 100.77}, "sites": [["C", "4e", 0.0231, 0.0932, 0.4736], ["C", "4e", 0.0779, 0.5858, 0.1107], ["C", "4e", 0.2356, 0.1103, 0.009], ["H", "4e", 0.3166, 0.1025, 0.2174], ["H", "4e", 0.3132, 0.2201, 0.8082], ["H", "4e", 0.3926, 0.6165, 0.8575], ["H", "4e", 0.4722, 0.5931, 0.1154], ["H", "4e", 0.4775, 0.0988, 0.7082], ["O", "4e", 0.0235, 0.5614, 0.6773], ["O", "4e", 0.1986, 0.7085, 0.2519], ["N", "4e", 0.1008, 0.754, 0.1861], ["N", "4e", 0.145, 0.1973, 0.5269], ["N", "4e", 0.177, 0.0889, 0.6094], ["N", "4e", 0.2727, 0.0664, 0.9282], ["N", "4e", 0.2921, 0.5494, 0.5739], ["N", "4e", 0.3551, 0.6358, 0.4435], ["N", "4e", 0.3667, 0.7035, 0.5298], ["N", "4e", 0.3806, 0.1914, 0.271], ["N", "4e", 0.4591, 0.0058, 0.3301]], "relaxed_in": "r²SCAN+rVV10", "starting_structure": "a measured one from the Crystallography Open Database"}, "values": {"filled_shells": {"C 2p": {"electrons_per_atom": 2.2, "centre_eV": -5.55, "lower_mark_eV": -10.7, "upper_mark_eV": -0.9}, "H 1s": {"electrons_per_atom": 0.5, "centre_eV": -6.71, "lower_mark_eV": -8.6, "upper_mark_eV": -3.4}, "O 2p": {"electrons_per_atom": 4.4, "centre_eV": -3.39, "lower_mark_eV": -8.3, "upper_mark_eV": -1.2}, "N 2p": {"electrons_per_atom": 3.2, "centre_eV": -4.7, "lower_mark_eV": -9.1, "upper_mark_eV": -0.9}}, "shares_within_0.3_eV_of_the_valence_band_top_percent": {"N 2p": 61, "C 2p": 28, "O 2p": 8, "the rest": 3}, "shares_within_0.3_eV_of_the_conduction_band_bottom_percent": {"N 2p": 53, "O 2p": 38, "C 2p": 7, "the rest": 2}, "shares_of_the_highest_filled_state_percent": {"N 2p": 61, "C 2p": 28, "O 2p": 7, "the rest": 3}, "shares_of_the_lowest_empty_state_percent": {"N 2p": 52, "O 2p": 38, "C 2p": 6, "the rest": 3}}, "ground_state": {"method": "r²SCAN+rVV10", "program": "our DFT code", "energy_above_hull_meV_per_atom": 483, "magnetic_order": "none"}, "notes_on_the_results": {"notes": ["What a shell has below the lowest energy that is counted, as in the 2s bands of N, O and F, is left out, so its count can be short. That limit may run through a band here, so the marks and centres of C 2p may depend on it."]}, "run_times": {"this_property": ["Our DFT code, r²SCAN+rVV10 single point with density of states (76 atoms, 45 k-points, 240-point k-mesh for the density of states): 4.8 min on 16 vCPUs (Intel Xeon)."]}}